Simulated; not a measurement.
{"formula": "Mg6Ge2Si", "space_group": "Immm", "property": "Seebeck coefficient against doping and temperature", "of": {"carriers": "holes"}, "method": {"name": "Boltzmann equation at a constant relaxation time, on HSE06's bands with spin–orbit coupling, as our own script fitted them to its levels and r²SCAN's", "program": "The DFT code and BoltzTraP2 26.3.1", "known_error": "In our tests on 16 doped crystals with gaps under 1 eV in r²SCAN, it missed 66 measured coefficients by 20 μV/K in the median, and nine in ten by under 70."}, "notes": ["BoltzTraP2 interpolated the bands from 620 k-points that symmetry leaves distinct, and misses further points near the edges by about 3 meV.", "The undoped values hang on the gap, and the coefficient above all on the assumption that electrons and holes have the same relaxation time. At 300 K they hold only for a perfect crystal, since a real one's defects can outnumber so few carriers.", "Each mass is that of one parabolic band with as many holes and the same conductivity or Seebeck coefficient. Those are of the holes alone, and count the undoped crystal's own among them.", "The values without an axis are for grains of all orientations side by side.", "While one sign of carrier conducts, the coefficient depends on how the relaxation time changes with energy, and not on its length. The second set of values has scattering in proportion to the density of states, which in doped crystals missed measurements by more, nearly always falling short, and sometimes had the wrong sign.", "The highest power factor is sought among the dopings of 10¹⁷ to 10²¹ per cm³ that give the coefficient the carriers' own sign, and leave the Fermi level within 0.5 eV of the gap.", "Doping only moves the Fermi level in the static crystal's bands, which is crude at 10²¹ per cm³. Phonon drag and polarons are left out, and whether the crystal can be so doped or so heated isn't calculated."], "caution": "Some of these results are doubtful; see the notes after them.", "structure": {"cell": {"a": 4.495, "b": 6.357, "c": 13.485}, "sites": [["Mg", "4g", 0, 0.2509, 0], ["Mg", "8l", 0, 0.2495, 0.3338], ["Ge", "4i", 0, 0, 0.1667], ["Si", "2c", 0.5, 0.5, 0]], "relaxed_in": "r²SCAN", "starting_structure": "a calculated one from the Materials Project"}, "values": {"net_doping_per_cm3": [1e+18, 1e+19, 1e+20, 1e+21], "seebeck_coefficient_microvolt_per_K": {"300 K": [516, 321, 150, 44], "600 K": [326, 419, 234, 84], "900 K": [-6, 267, 284, 118]}, "seebeck_coefficient_with_scattering_by_density_of_states_microvolt_per_K": {"300 K": [424, 237, 96, 28], "600 K": [34, 337, 173, 54], "900 K": [-185, 49, 218, 79]}, "seebeck_coefficient_by_axis_microvolt_per_K": {"a": {"300 K": [509, 316, 149, 45], "600 K": [324, 418, 235, 85], "900 K": [-8, 266, 286, 119]}, "b": {"300 K": [519, 325, 152, 43], "600 K": [324, 420, 236, 83], "900 K": [-9, 266, 284, 117]}, "c": {"300 K": [518, 323, 150, 43], "600 K": [330, 417, 232, 83], "900 K": [-1, 269, 282, 117]}}, "conductivity_over_relaxation_time_1e18_per_ohm_m_s": {"300 K": [0.065, 0.65, 6.6, 63], "600 K": [0.1, 0.66, 6.5, 62], "900 K": [0.77, 0.96, 6.4, 61]}, "conductivity_over_relaxation_time_by_axis_1e18_per_ohm_m_s": {"a": {"300 K": [0.065, 0.65, 6.4, 62], "600 K": [0.1, 0.64, 6.3, 62], "900 K": [0.76, 0.94, 6.3, 61]}, "b": {"300 K": [0.064, 0.64, 6.6, 64], "600 K": [0.1, 0.66, 6.6, 63], "900 K": [0.78, 0.98, 6.5, 62]}, "c": {"300 K": [0.066, 0.67, 6.8, 62], "600 K": [0.1, 0.67, 6.6, 62], "900 K": [0.77, 0.97, 6.5, 61]}}, "undoped_seebeck_coefficient_microvolt_per_K": {"300 K": -199, "600 K": -76, "900 K": -46}, "undoped_seebeck_coefficient_with_scattering_by_density_of_states_microvolt_per_K": {"300 K": -525, "600 K": -295, "900 K": -205}, "undoped_seebeck_coefficient_by_axis_microvolt_per_K": {"a": {"300 K": -193, "600 K": -79, "900 K": -48}, "b": {"300 K": -226, "600 K": -79, "900 K": -48}, "c": {"300 K": -178, "600 K": -69, "900 K": -41}}, "undoped_conductivity_over_relaxation_time_1e18_per_ohm_m_s": {"300 K": 0.00029, "600 K": 0.087, "900 K": 0.78}, "undoped_conductivity_over_relaxation_time_by_axis_1e18_per_ohm_m_s": {"a": {"300 K": 0.00028, "600 K": 0.086, "900 K": 0.77}, "b": {"300 K": 0.00029, "600 K": 0.089, "900 K": 0.79}, "c": {"300 K": 0.00028, "600 K": 0.088, "900 K": 0.78}}, "undoped_carriers_of_each_sign_per_cm3": {"300 K": 1600000000000000.0, "600 K": 5.3e+17, "900 K": 5e+18}, "fermi_level_below_the_valence_band_top_eV": {"300 K": [-0.08, -0.01, 0.07, 0.27], "600 K": [-0.21, -0.1, 0.03, 0.27], "900 K": [-0.26, -0.2, -0.02, 0.25]}, "conductivity_mass_in_electron_masses": {"300 K": [0.43, 0.43, 0.43, 0.45], "600 K": [0.43, 0.43, 0.43, 0.45], "900 K": [0.44, 0.44, 0.44, 0.46]}, "seebeck_mass_in_electron_masses": {"300 K": [1.2, 1.2, 1.3, 1.5], "600 K": [1.4, 1.4, 1.4, 1.5], "900 K": [1.4, 1.4, 1.4, 1.5]}, "highest_power_factor_over_relaxation_time_1e10_W_per_m_K2_s": {"300 K": 16, "600 K": 47, "900 K": 85}, "doping_at_that_power_factor_per_cm3": {"300 K": 2e+20, "600 K": 5e+20, "900 K": 8e+20}, "seebeck_coefficient_at_that_power_factor_microvolt_per_K": {"300 K": 112, "600 K": 124, "900 K": 135}, "gap_of_these_bands_eV": 0.47}, "ground_state": {"method": "r²SCAN", "program": "dft", "energy_above_hull_meV_per_atom": 0, "magnetic_order": "none"}, "notes_on_the_results": {"notes": ["The bands are r²SCAN's, corrected by a fit to HSE06's own levels at 41 k-points. Near the edges the fit misses a point that is left out of it by about 6 meV, on average.", "The bands have a gap of 0.47 eV, against a gap of 0.39 eV in r²SCAN with spin–orbit coupling. HSE06 was made self-consistent on a thin k-mesh, which can widen a narrow gap by about 0.05 eV.", "Within 0.3 eV of their top, the valence bands have maxima at Γ (one valley, shared by 2 bands) and at Γ (one valley, 0.16 eV lower).", "The undoped crystal's own electrons and holes change the coefficient by 10 μV/K or more up to 10¹⁸ per cm³ at 600 K and up to 10¹⁹ at 900 K, and the second set's often at heavier doping and lower temperature too. Those values, of which some even have their sign reversed, hang on the gap, and on giving electrons and holes the same relaxation time.", "The remaining notes are on the crystal's structure and ground state.", "In r²SCAN, a gap as narrow as this crystal's is often half the real one, or less."]}, "run_times": {"this_property": ["r²SCAN+SOC single point with band energies, 9 runs (9 atoms, 120 k-points): from 9 s (bands at 11 k-points) to 28 s (bands at 121 k-points) on 16 vCPUs (AMD EPYC), summing to 2.8 min.", "Gaussian-process model of a hybrid's correction to the bands, 3 runs: 1 to 2 s each on 4 vCPUs (AMD EPYC), summing to 4 s.", "HSE06+SOC single point with band energies, 2 runs (9 atoms, 32 k-points, light settings): 58 s (bands at 12 k-points) and 65 s (bands at 18 k-points) on 16 vCPUs (AMD EPYC).", "BoltzTraP2, band interpolation and Boltzmann transport (9 atoms, 9 bands, 620 irreducible k-points): 15 s on 4 vCPUs (AMD EPYC).", "BoltzTraP2, band interpolation and search for valleys (9 atoms, 9 bands, 620 irreducible k-points): 12 s on 4 vCPUs (AMD EPYC).", "Together these used 80 vCPU-minutes."]}}